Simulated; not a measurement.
{"formula": "Ca2BiF2", "space_group": "I4/mmm", "property": "orbital make-up of the electronic states", "method": {"name": "r²SCAN, with Löwdin's projections of the states", "program": "our DFT code", "known_error": "In our tests on 61 crystals, our DFT code and VASP agreed within 0.05 eV on a centre and 1 point on a share nine times in ten, but another choice of orbitals often changes a share by 10 to 60% of itself, and typically moves a centre by 0.1 eV, or by 0.3 for an early metal's d and 0.7 for a metal's p."}, "notes": ["Our DFT code projects the states on free atoms' orbitals, made orthogonal by Löwdin's method, and our own script averages over energy, so counts and shares are approximate.", "A shell's centre is the mean energy of the middle 80% of its filled states, over all its element's atoms, and its marks are the means around their 10% and 90% points. Its count includes its share of the bonds, so a formally empty shell has one too.", "What a shell has below the lowest energy that is counted, as in the 2s bands of N, O and F, is left out, so its count can be short.", "Energies are from the Fermi level, and states are counted down to −12 eV, or −17 for Bi 6s. A shell may have gaps between its marks, so its centre is a mean and needn't be a level. Weight in a distant band can pull a mark far out, and the centre too.", "Densities of states are of both spins, and are converged to about 5%, except beside narrow peaks and in dips. Those at the Fermi level are averaged over about 0.1 eV, so beside a steep edge they take in its tail.", "The rest of the states lies in shells that aren't named, such as most elements' outer s, or in no orbital, as between the atoms. Most metals' empty p shells aren't projected on, so their neighbours' counts and shares take in part of that weight.", "The empty d shell of Ca is projected on for the shares, and not for the counts.", "The d shell of Ca is wide enough to take in part of the neighbours' states, so its weight at the Fermi level can be too high.", "These states are calculated without spin–orbit coupling, which would split Bi 6p."], "values": {"filled_shells": {"Bi 6s": {"electrons_per_atom": 1.9, "centre_eV": -10.68, "lower_mark_eV": -11.3, "upper_mark_eV": -9.0}, "Bi 6p": {"electrons_per_atom": 4.4, "centre_eV": -2.09, "lower_mark_eV": -3.4, "upper_mark_eV": -0.8}, "F 2p": {"electrons_per_atom": 5.8, "centre_eV": -7.45, "lower_mark_eV": -8.2, "upper_mark_eV": -6.6}}, "states_at_the_fermi_level_per_eV_per_atom": 0.12, "mean_states_per_eV_per_atom_in_ranges_from_the_fermi_level": {"−1.5 to 0 eV": 0.17, "−0.3 to 0 eV": 0.12, "0 to 0.3 eV": 0.12, "0 to 1.5 eV": 0.13}, "shares_at_the_fermi_level_percent": {"Bi 6p": 72, "Ca 3d": 20, "Bi 6s": 2, "F 2p": 1, "the rest": 5}, "states_at_the_fermi_level_per_eV_per_atom_of_its_element": {"Ca 3d": 0.059, "Bi 6s": 0.014, "Bi 6p": 0.43, "F 2p": 0.002}}, "structure": {"cell": {"a": 3.858, "c": 13.617}, "sites": [["Ca", "4e", 0, 0, 0.3452], ["Bi", "2a", 0, 0, 0], ["F", "4d", 0, 0.5, 0.25]], "relaxed_in": "r²SCAN", "starting_structure": "a calculated one from the Alexandria database"}, "ground_state": {"method": "r²SCAN", "program": "our DFT code", "energy_above_hull_meV_per_atom": 0, "magnetic_order": "none"}, "notes_on_the_results": {"notes": ["Within 1.5 eV of the Fermi level the density of states, per eV and atom and averaged over about 0.1 eV, is highest (0.36) at the lower end of that range. Within 1.5 eV of the Fermi level it is lowest (0.028) at the upper end of that range."]}, "run_times": {"this_property": ["Our DFT code, r²SCAN single point with density of states, 2 runs (5 atoms, 10×10×10 k-mesh, 18×18×18 k-mesh for the density of states): 12 to 13 s each on 16 vCPUs (AMD EPYC).", "Of these, the runs added for the analysis of the shells (methods run: r²SCAN) used 3.2 vCPU-minutes.", "Of these, the runs added for the analysis of the Fermi level (methods run: r²SCAN) used 3.5 vCPU-minutes.", "A calculation may also rest on runs that weren't added for it."]}}